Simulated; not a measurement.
{"formula": "Li4ScSbO6", "space_group": "C2", "property": "Mössbauer parameters", "of": {"nucleus": "121Sb"}, "method": {"name": "r²SCAN", "program": "dft", "known_error": "In our tests its isomer shifts missed 16 measured ones by 0.5 mm/s on average, and its quadrupole couplings missed 83 measured ones of various elements, three of them Sb's, by 10% in the median."}, "notes": ["The parameters are for atoms at rest. Velocities are for the γ ray of 37.13 keV. The coupling is eQVzz, for the ground level's tabulated quadrupole moment Q of −543 mb (Stone, IAEA, INDC(NDS)-0833, 2021).", "The isomer shift is against InSb, from the density at the nucleus by a straight line that is fitted to the measured shifts of 16 sites. In our tests that line put InSb itself at +0.47 mm/s, and not at zero. How well it ranks similar crystals hasn't been tested.", "Spin–orbit coupling is left out, which can move the gradients at and beside Sb. In our tests it moved some heavy elements' by next to nothing, and Bi's in Bi₂Se₃ by over half.", "The remaining notes are on the crystal's structure and ground state.", "The gap in r²SCAN is typically 20 to 30% too narrow, by our tests."], "values": {"sites": {"Sb": {"isomer_shift_mm_per_s": 8.03, "quadrupole_coupling_mm_per_s": 0.55, "Vzz_1e21_V_per_m2": -1.25, "asymmetry": 0.71, "Vzz_axis": "at 20° to its shortest bond (to O)"}}}, "structure": {"cell": {"a": 5.264, "b": 9.088, "c": 5.191, "beta": 110.01}, "sites": [["Li", "2a", 0, 0, 0], ["Li", "2a", 0, 0.3165, 0], ["Li", "2a", 0, 0.6467, 0], ["Li", "2b", 0, 0.1562, 0.5], ["Sc", "2b", 0, 0.8233, 0.5], ["Sb", "2b", 0, 0.4889, 0.5], ["O", "4c", 0.2255, 0.6484, 0.7364], ["O", "4c", 0.2349, 0.4849, 0.2705], ["O", "4c", 0.2422, 0.3361, 0.7334]], "relaxed_in": "r²SCAN", "starting_structure": "a calculated one from the Open Quantum Materials Database"}, "ground_state": {"method": "r²SCAN", "program": "dft", "energy_above_hull_meV_per_atom": 8, "magnetic_order": "none"}, "notes_on_the_results": {"notes": ["By Löwdin's projections, Sb's valence shell holds 0.98 s and 1.86 p electrons, of which the p orbital along the axis of Vzz holds 0.62 electrons, and the two across it 0.62 each on average. These counts move charge from anions to cations, so they compare only between sites with like neighbours, and to about 0.03 electron. In our tests an imbalance of under 0.2 electron followed the gradient poorly. In a few test crystals an s electron was worth about −19 mm/s of shift, and a p electron +1."]}, "run_times": {"this_property": ["r²SCAN single point with electric field gradients (12 atoms, 7×7×7 k-mesh): 24 s on 4 vCPUs (Intel Xeon).", "r²SCAN single point (12 atoms, 7×7×7 k-mesh): 37 s on 4 vCPUs (Intel Xeon).", "Together these used 4.1 vCPU-minutes."]}}